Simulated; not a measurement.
{"formula": "C18H19NO", "space_group": "P-1", "property": "band gap", "method": {"name": "HSE06, without phonons or spin–orbit coupling, but for the values that name the coupling", "program": "dft", "known_error": "In our tests on crystals of molecules or rare-gas atoms, HSE06's gap was 2 to 4.6 eV narrower than our G₀W₀'s and 3.8 narrower than one measured band gap, though 0.3 above one edge of absorption."}, "notes": ["Coordinates of k are in the reciprocal axes of the conventional cell."], "values": {"band_gap_eV": 4.09, "gap_type": "indirect, but nearly direct", "valence_top_at": "Γ", "conduction_bottom_at": "zone-boundary point k = (0, 0, 0.5)", "least_direct_gap_eV": 4.11, "least_direct_gap_at": "zone-boundary point k = (0, 0, 0.5)", "band_gap_with_spin_orbit_eV": 4.09}, "structure": {"cell": {"a": 8.052, "b": 10.035, "c": 10.744, "alpha": 64.83, "beta": 72.53, "gamma": 67.79}, "sites": [["C", "2i", 0.0221, 0.1446, 0.3024], ["C", "2i", 0.0389, 0.3764, 0.2896], ["C", "2i", 0.0483, -0.0093, 0.3277], ["C", "2i", 0.0702, 0.0463, 0.7152], ["C", "2i", 0.1024, 0.473, 0.3122], ["C", "2i", 0.1232, 0.2169, 0.3338], ["C", "2i", 0.1135, 0.5836, 0.7868], ["C", "2i", 0.1229, 0.7406, 0.7633], ["C", "2i", 0.2135, 0.932, 0.7806], ["C", "2i", 0.1985, 0.2337, 0.93], ["C", "2i", 0.2413, 0.7777, 0.8048], ["C", "2i", 0.2549, 0.4095, 0.3769], ["C", "2i", 0.2776, 0.1544, 0.3958], ["C", "2i", 0.2865, 0.4662, 0.7543], ["C", "2i", 0.3432, 0.2521, 0.4163], ["C", "2i", 0.3491, 0.3139, 0.8696], ["C", "2i", 0.3893, 0.3466, 0.9833], ["C", "2i", 0.4779, 0.7931, 0.1838], ["H", "2i", 0.0351, 0.5957, 0.2811], ["H", "2i", 0.0534, 0.1661, 0.6933], ["H", "2i", 0.0627, 0.5334, 0.8984], ["H", "2i", 0.0677, 0.3058, 0.9649], ["H", "2i", 0.1557, 0.9006, 0.3827], ["H", "2i", 0.1791, 0.1998, 0.8526], ["H", "2i", 0.235, 0.1304, 1.0206], ["H", "2i", 0.3062, 0.9632, 0.8113], ["H", "2i", 0.2723, 0.4247, 0.0254], ["H", "2i", 0.3054, 0.4831, 0.3968], ["H", "2i", 0.3437, 0.0314, 0.4298], ["H", "2i", 0.3549, 0.6895, 0.8535], ["H", "2i", 0.3646, 0.7432, 0.225], ["H", "2i", 0.4179, 0.619, 0.4521], ["H", "2i", 0.4381, 0.9007, 0.0976], ["H", "2i", 0.4264, 0.2394, 0.0707], ["H", "2i", 0.4641, 0.2067, 0.4633], ["H", "2i", 0.5024, 0.397, 0.9418], ["H", "2i", 0.4988, 0.8205, 0.2651], ["O", "2i", 0.3228, 0.6306, 0.5337], ["N", "2i", 0.3845, 0.4877, 0.6336]], "relaxed_in": "r²SCAN+rVV10", "starting_structure": "a measured one from the Crystallography Open Database"}, "ground_state": {"method": "r²SCAN+rVV10", "program": "dft", "energy_above_hull_meV_per_atom": 177, "band_gap_eV": 3.44, "magnetic_order": "none"}, "notes_on_the_results": {"notes": ["Spin–orbit coupling doesn't change the gap in r²SCAN on this structure, and so is taken not to change HSE06's.", "The remaining notes are on the crystal's structure and ground state.", "Its volume ends 7% smaller than in the measured structure from which it began. The calculation leaves out thermal and zero-point expansion."]}, "run_times": {"this_property": ["HSE06 single point with band energies (78 atoms, 8 k-points, bands at 4 k-points): 27 s on 32 vCPUs (AMD EPYC).", "r²SCAN single point, 2 runs (78 atoms): 12 s (18 k-points) and 42 s (60 k-points) on 16 vCPUs.", "r²SCAN single point with band energies, 2 runs (78 atoms, 18 k-points): 21 s (bands at 14 k-points) and 28 s (bands at 69 k-points) on 16 vCPUs.", "r²SCAN+SOC single point with band energies (78 atoms, 18 k-points, with a search for the band edges over many further k-points): 28 s on 16 vCPUs (AMD EPYC).", "Together these used 49 vCPU-minutes.", "Of these, the runs added for a study of the band edges with spin–orbit coupling (methods run: r²SCAN, r²SCAN+SOC) used 35 vCPU-minutes.", "A calculation may also rest on runs that weren't added for it."]}}